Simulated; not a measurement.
{"step": "H in the O vacancy + H on a nearby anion → the vacancy + H₂, in a cell of charge +2", "site": "a vacancy of O", "place": "1.0 Å into the amorphous InGaZnO₄ from interface 1, amorphous InGaZnO₄ under amorphous HfO₂", "stack": "amorphous HfO₂ on amorphous InGaZnO₄", "series": ["the reactions of one O vacancy (at O213, a vacancy of O) in a stack of amorphous HfO₂ on amorphous InGaZnO₄, by the reagent", "the step H in the O vacancy + H on a nearby anion → the vacancy + H₂, in a cell of charge +2, at the O vacancy of amorphous InGaZnO₄ in a stack of amorphous HfO₂ on amorphous InGaZnO₄, by its depth at interface 1, amorphous InGaZnO₄ under amorphous HfO₂", "H in the O vacancy + H on a nearby anion → the vacancy + H₂, in a cell of charge +2, at the vacancy that O213 leaves in a stack of amorphous HfO₂ on amorphous InGa₃Zn₂O₈, and in stacks made from the same glass, by the channel's share of In among In and Ga"], "model": "The clean cell has 260 atoms and is 11.0 × 11.0 Å in the plane. It repeats 14 Å of amorphous InGaZnO₄ and 12 Å of amorphous HfO₂, with no vacuum. The periodic stack has 14 Å of amorphous InGaZnO₄ and 12 Å of amorphous HfO₂, with two abrupt interfaces and no hydrogen. Both glasses were melted and quenched together, with walls to keep their cations from mixing, on the learned potential NEP89, and then annealed on the learned potential PET-MAD, while a restraint kept the layers from polarising along the normal. This one was chosen from 8 that r²SCAN relaxed, by their energies, gaps, built-in fields and odd coordinations. r²SCAN aged it by keeping whichever of 280 local disturbances lowered it, and relaxed its atoms and its period at a fixed area. It is one model of many possible local structures.", "method": "Plane-wave PAW DFT in our DFT code, with waves that fade out about a cutoff of 510 eV and end at 561, the one k-point (¼, ¼, ¼) and 0.01 eV of Gaussian smearing. A model of springs sketched routes for this step, with its possible partners and the sides from which they meet. A learned potential followed those, and proposed 4 routes. The meta-GGA r²SCAN took a single point at each one's top, and relaxed the ends of each, with all atoms free in a fixed lattice. It ran a climbing-image nudged elastic band of five inner images on 3 of them, and the one with about the lowest top is given, with a preference for the named bonds and for low ends. The screened hybrid HSE06 then relaxed that route's ends and band again. The values in the double range-separated hybrid HISS are single points on HSE06's structures. A charge's periodic images are removed by this study's own solution of Komsa and Pasquarello's model for layered dielectrics. A band edge is the bulk's in the same functional, lined up by the potential in its layer. Every functional's start, top and end were solved with a search for lower electronic states. This is one step at one site of one model, and another mechanism can be lower. The energies have no vibrations, tunnelling or temperature.", "known_errors": "Against 10 measured activation energies of H₂'s reaction with dangling bonds and of the H's loss, with zero-point terms, HSE06 was 0.35 eV off on average (16% of their size). That missed our marks, but beat predicting no change between like cases. The others' mean misses were: HISS 0.36 eV (17%), r²SCAN 0.39 eV (18%). At the Si and Ge of a channel, its barriers counted from H₂ in the gas were on average 0.33 eV too low (21%), and its energies to free an H atom 0.48 eV too high (18%). Some of the measured barriers count from H₂ dissolved in the oxide, which could move that first error by 0.1 eV (6%) either way. Those are all in Si, SiGe, SiC or SiO₂, and no other material's, passivant's or step's energy was checked. In 162 cases drawn at random, a wider search from another seed found a top over 0.1 eV lower in r²SCAN for 11, by up to 1.05 eV (65% of its barrier). In 124 cases, VASP's r²SCAN barrier on the same structures differed by 0.01 eV on average (0.9%).", "notes": ["The two paths differ in whether Hf172–O242 changes, so some of the functionals' spread may come from that."], "conventions": "The reaction energy is the end's less the start's. Each is this route's own local minimum, with the reactants or the products side by side, and their lowest form can lie well under it. Atoms keep their numbers in the clean stack, but for added ones and the site's own H, which follow those, and z runs across the layers. Each near atom is given in one periodic image, so a bond may cross the cell's edge. An IAO charge is an atom's charge in our DFT code's intrinsic atomic orbitals. This thin cell's gap is wider than the bulk's, so it can hold a carrier on atoms that it would leave in a thick layer.", "bonds_in_HSE06": {"broken": ["In21–H261", "In33–H261", "Zn60–H261", "O85–H262", "Hf172–O242"], "formed": ["In21–O82", "H261–H262"]}, "barrier_eV": {"HSE06": 2.21, "HISS": 2.35, "r²SCAN": 2.11}, "reverse_barrier_eV": {"HSE06": 0.6, "HISS": 0.73, "r²SCAN": 0.55}, "reaction_energy_eV": {"HSE06": 1.61, "HISS": 1.63, "r²SCAN": 1.56}, "agreement_of_the_functionals": {"spread_of_the_barrier": "0.24 eV, or 11% of HSE06's barrier", "all_give_the_reaction_energy_one_sign": true}, "paths": {"HSE06": {"distance_along_it_angstrom": [0.0, 0.85, 1.66, 2.53, 3.58, 4.55, 5.38], "uncorrected_energy_eV": [0.0, 0.21, 0.78, 2.22, 1.8, 1.7, 1.64], "lengths_angstrom": {"In21–O82": [2.86, 2.71, 2.53, 2.53, 2.61, 2.46, 2.43], "In21–H261": [1.84, 1.77, 1.79, 2.08, 2.63, 2.89, 2.79], "In33–H261": [2.11, 2.78, 3.43, 3.88, 4.43, 4.87, 4.82], "Zn60–H261": [1.84, 1.79, 1.84, 2.21, 2.4, 2.38, 2.49], "O85–H262": [0.98, 0.98, 0.97, 1.36, 2.15, 2.35, 2.78], "Hf161–H261": [3.23, 3.18, 3.4, 3.47, 3.56, 3.95, 3.89], "Hf172–O242": [2.45, 2.45, 2.44, 2.45, 2.46, 2.57, 2.91], "H261–H262": [3.35, 2.77, 1.91, 0.92, 0.75, 0.74, 0.75]}}, "r²SCAN": {"distance_along_it_angstrom": [0.0, 0.82, 1.69, 2.6, 3.44, 4.34, 5.12], "uncorrected_energy_eV": [0.0, 0.18, 0.76, 2.12, 1.76, 1.64, 1.57], "lengths_angstrom": {"In21–O82": [2.87, 2.73, 2.54, 2.51, 2.6, 2.5, 2.45], "In21–H261": [1.85, 1.78, 1.8, 2.08, 2.53, 2.77, 2.78], "In33–H261": [2.08, 2.7, 3.38, 3.88, 4.28, 4.69, 4.8], "Zn60–H261": [1.82, 1.76, 1.8, 2.21, 2.36, 2.37, 2.49], "O85–H262": [0.99, 0.98, 0.97, 1.37, 2.07, 2.33, 2.78], "Hf161–H261": [3.22, 3.15, 3.37, 3.47, 3.5, 3.8, 3.88], "H261–H262": [3.41, 2.89, 1.98, 0.92, 0.75, 0.74, 0.75]}}}, "hydrogen's_vibrations_in_r²SCAN": {"moving_atoms_with_all_others_held": ["H261", "H262"], "harmonic_modes_per_cm": {"start": [720, 873, 1026, 1110, 1417, 3254], "top": ["958i", 365, 804, 1162, 1463, 2070], "end": [282, 390, 470, 518, 611, 4311]}, "zero_point_energy_to_add_eV": {"barrier": {"H": -0.157, "D": -0.111}, "reverse_barrier": {"H": -0.045, "D": -0.032}, "reaction_energy": {"H": -0.113, "D": -0.08}}}, "rates": {"about": "Estimates as (kT/h) exp(−barrier/kT), with any zero-point term above, and with no entropy or tunnelling. They are for atoms that already lie as at that end, so the supply of a reactant isn't in them. A barrier under 0.15 eV has none, nor has a path with no top between its ends, or an end that is held or that lies over a dip. The isotope ratio is from the harmonic partition functions of the modes above. An error of 0.1 eV is a factor of 18 at 125 °C, and of 6 at 400 °C.", "forward at 125 °C": {"log10_per_second": {"HSE06": -13.1, "HISS": -14.8, "r²SCAN": -11.8}, "spread_in_decades": 3.0, "rate_over_that_with_D_for_every_moving_H": 3.6}, "forward at 400 °C": {"log10_per_second": {"HSE06": -2.2, "HISS": -3.3, "r²SCAN": -1.5}, "spread_in_decades": 1.8, "rate_over_that_with_D_for_every_moving_H": 2.2}, "reverse at 125 °C": {"log10_per_second": {"HSE06": 5.9, "HISS": 4.2, "r²SCAN": 6.5}, "spread_in_decades": 2.3, "rate_over_that_with_D_for_every_moving_H": 2.4}, "reverse at 400 °C": {"log10_per_second": {"HSE06": 9.0, "HISS": 8.0, "r²SCAN": 9.4}, "spread_in_decades": 1.4, "rate_over_that_with_D_for_every_moving_H": 2.1}}, "electrons_in_HSE06": {"gap of amorphous InGaZnO₄, eV": 2.62, "start": {"iao_charges": {"H261": -0.28, "H262": 0.4, "In33": 1.13, "In21": 1.09, "Hf161": 1.53, "O85": -0.95}}, "top": {"iao_charges": {"H261": -0.19, "H262": 0.21, "In33": 1.15, "In21": 1.14, "Hf161": 1.53, "O85": -1.09}, "localised orbitals over the valence edge of amorphous InGaZnO₄": [{"eV": 0.01, "spin": "both", "filling": 1.0, "largest_shares": {"O85": 0.23, "H261": 0.15, "O72": 0.05, "H262": 0.05}}]}, "end": {"iao_charges": {"H261": -0.01, "H262": 0.03, "In33": 1.15, "In21": 1.16, "Hf161": 1.52, "O85": -1.13}}}, "ends_in_HSE06": {"start": [{"atom": "H261", "bonds_angstrom": {"Zn60": 1.839, "In21": 1.842, "In33": 2.109}, "bond_angles_degrees": [112.2, 114.1, 115.8]}, {"atom": "H262", "bonds_angstrom": {"O85": 0.982}}, {"atom": "In33", "bonds_angstrom": {"O79": 2.054, "O114": 2.078, "O209": 2.095, "H261": 2.109, "O251": 2.176}}, {"atom": "In21", "bonds_angstrom": {"H261": 1.842, "O237": 2.079, "O197": 2.108, "O85": 2.175, "O227": 2.238}}, {"atom": "Hf161", "bonds_angstrom": {"O114": 1.941, "O137": 1.981, "O229": 2.006, "O72": 2.019, "O210": 2.137}}, {"atom": "O85", "bonds_angstrom": {"H262": 0.982, "Zn41": 1.962, "In21": 2.175, "Zn57": 2.275}, "bond_angles_degrees": [94.0, 100.5, 107.0, 115.9, 117.2, 121.5]}], "end": [{"atom": "H261", "bonds_angstrom": {"H262": 0.747}}, {"atom": "H262", "bonds_angstrom": {"H261": 0.747}}, {"atom": "In33", "bonds_angstrom": {"O79": 2.014, "O209": 2.043, "O114": 2.06, "O251": 2.11}, "bond_angles_degrees": [83.7, 95.2, 101.6, 110.1, 123.1, 135.0]}, {"atom": "In21", "bonds_angstrom": {"O85": 2.023, "O197": 2.075, "O237": 2.101, "O227": 2.25, "O82": 2.43}}, {"atom": "Hf161", "bonds_angstrom": {"O114": 1.955, "O137": 1.968, "O229": 2.007, "O72": 2.022, "O210": 2.119}}, {"atom": "O85", "bonds_angstrom": {"Zn41": 1.846, "Zn57": 2.008, "In21": 2.023}, "bond_angles_degrees": [98.2, 126.4, 129.3]}]}, "near_atoms_in_HSE06_angstrom": {"start": {"H262": [-0.48, -0.76, 0.59], "H261": [0.75, 1.76, -1.24], "O85": [-0.67, -0.79, -0.37], "In21": [0.85, -0.02, -1.71], "Zn41": [-2.48, -0.07, -0.62], "O73": [-0.5, -0.52, 2.6], "O237": [2.48, -0.96, -0.83], "O72": [0.69, 2.53, 1.11], "Zn57": [-0.18, -2.97, -0.81], "Zn60": [2.19, 2.31, -0.25], "O251": [-1.07, 1.34, -2.94], "O84": [-3.21, -0.19, 1.18], "O227": [0.18, -1.95, -2.62], "O117": [-0.62, -3.26, 1.14], "Hf146": [-2.09, 0.74, 2.79], "O82": [3.3, 1.46, -1.58], "O193": [2.2, -2.4, 1.58], "O229": [-2.24, 2.44, 1.61], "Hf161": [-0.92, 3.69, 0.75], "O190": [2.73, -0.1, 2.85], "Hf168": [0.96, 0.38, 3.89], "O197": [1.4, 0.49, -3.68], "O114": [-0.65, 3.99, -1.15], "In33": [0.22, 3.09, -2.8], "Hf170": [1.78, 3.77, 2.33], "O259": [2.66, 4.11, -1.1], "In29": [-0.38, 0.94, -4.91], "O137": [0.22, 5.05, 1.62], "O79": [2.0, 3.47, -3.76], "O210": [-2.63, 4.94, 1.05], "Zn51": [-1.71, 5.28, -2.22], "O209": [-0.76, 4.64, -3.81], "O242": [2.89, 5.38, 1.71], "Hf172": [4.64, -5.03, 3.33]}, "top, those over 0.1 Å from the start": {"H262": [0.0, 0.0, 0.0], "H261": [0.59, 0.7, 0.02], "O85": [-0.74, -0.92, -0.68], "In21": [0.87, -0.13, -1.87], "O73": [-0.54, -0.53, 2.7], "O237": [2.46, -1.09, -0.89], "Zn57": [-0.19, -2.86, -0.75], "Zn60": [2.13, 2.28, -0.13], "O251": [-0.91, 1.43, -2.88], "O227": [0.25, -2.06, -2.8], "O82": [2.9, 1.35, -1.6], "O197": [1.42, 0.46, -3.78], "In33": [0.24, 3.21, -2.9], "O209": [-0.8, 4.73, -3.81]}, "end, those over 0.1 Å from the start": {"H262": [1.51, -0.06, 0.81], "H261": [0.92, 0.39, 0.87], "O85": [-0.68, -0.79, -0.74], "In21": [0.86, -0.12, -1.87], "Zn41": [-2.33, 0.02, -0.55], "O73": [-0.54, -0.55, 2.73], "O237": [2.45, -1.09, -0.9], "O72": [0.57, 2.58, 1.0], "Zn57": [-0.21, -2.74, -0.74], "Zn60": [2.1, 2.33, -0.16], "O251": [-0.93, 1.5, -2.89], "O227": [0.24, -2.07, -2.81], "O82": [2.78, 1.34, -1.61], "Hf161": [-1.06, 3.74, 0.68], "O197": [1.4, 0.44, -3.79], "In33": [0.2, 3.28, -2.92], "Hf170": [1.61, 3.78, 2.32], "O259": [2.59, 4.05, -1.14], "O137": [0.01, 5.06, 1.67], "O210": [-2.77, 4.94, 1.05], "Zn51": [-1.77, 5.37, -2.21], "O209": [-0.85, 4.77, -3.84], "O242": [2.62, 5.33, 1.56], "Hf172": [4.72, -5.01, 3.46]}}, "other_routes_in_r²SCAN": ["Its top lies 0.17 eV over the given one's.", "Its top lies 0.07 eV over the given one's."], "run_times": ["r²SCAN relaxation in our DFT code (260 atoms): 120 s on 16 vCPUs (AMD EPYC).", "r²SCAN single point with a search for lower states in our DFT code, 4 runs (260 to 261 atoms): 162 to 440 s each on 32 vCPUs (AMD EPYC, Intel Xeon).", "sketches of the reaction's routes from a model of springs: 5 s on 2 vCPUs (AMD EPYC).", "searches for saddles and their ends with a learned potential, and not DFT (261 atoms): 72 s on one shared H100.", "r²SCAN single point in our DFT code, 4 runs (261 atoms): 109 to 187 s each on 16 vCPUs (Intel Xeon).", "r²SCAN relaxation of a reaction's end in our DFT code, 8 runs (261 atoms): 226 to 480 s each on 16 vCPUs (AMD EPYC, Intel Xeon).", "r²SCAN elastic band in our DFT code, 3 runs (261 atoms): 878 to 1,376 s each on 32 vCPUs (AMD EPYC, Intel Xeon).", "HSE06 relaxation in our DFT code (260 atoms): 395 s on 32 vCPUs (AMD EPYC).", "HSE06 single point with a search for lower states in our DFT code (260 atoms): 70 s on one H100.", "HSE06 relaxation of a reaction's end in our DFT code, 2 runs (261 atoms): 22 to 27 s each on one H200.", "HSE06 elastic band in our DFT code (261 atoms): 189 s on one H200.", "HSE06 single point with a search for lower states in our DFT code, 3 runs (261 atoms): 64 to 66 s each on one H200.", "HISS single point with a search for lower states in our DFT code, 4 runs (260 to 261 atoms): 81 to 148 s each on one H200.", "r²SCAN displacements of hydrogen in our DFT code, 3 runs (261 atoms): 452 to 1,079 s each on 16 vCPUs (AMD EPYC, Intel Xeon)."]}